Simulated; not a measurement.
{"formula": "MnFe2O4", "space_group": "Fd-3m", "property": "magnetic order and moments", "units": {"net spin moment": "μB per formula unit", "spin moment of Mn": "μB", "spin moment of Fe": "μB"}, "notes": ["An atom's calculated moment is the spin within a sphere whose radius is about 0.4 of its shortest bond. That isn't what is measured: in an ionic crystal it leaves out part of the ion's spin, a tenth in one test. So no difference from a measured moment is worked out.", "A ground state's magnetic order is among collinear orders.", "A ground state's net spin moment is of the spins alone.", "A ground state's spin moment of Mn is of the spin within an atomic sphere.", "A ground state's spin moment of Fe is of the spin within an atomic sphere.", "A hybrid's magnetic order is among a few collinear orders from r²SCAN's search.", "The starting structure is a measured one from the Crystallography Open Database, with 14 atoms in the primitive cell.", "It is calculated as a normal spinel, with all the Mn on the tetrahedral sites. Real samples are partly inverted.", "The ground states with a U are in r²SCAN+U (U = 1.7 eV on Mn and 2.5 eV on Fe) and PBE+U (U = 3.9 eV on Mn and 3.5 eV on Fe).", "Each ground state has the lowest of a few collinear magnetic orders, which needn't be the real crystal's.", "A method without structure_from relaxed the crystal itself. Its time sums all of its runs on this crystal, with any search of magnetic orders. A method with structure_from starts from that ground state, whose runs its time leaves out, and so does one with relaxed_again_from, which then relaxes the crystal by its own method. Runs on elements and free atoms, which many crystals share, are mostly left out too. Machines differ, so like runs' times can differ severalfold. K-points are counted before symmetry."], "notes_on_several_methods": [{"methods": ["AM05", "BLYP", "PBE", "PBEsol", "revPBE", "RPBE", "BEEF-vdW", "optB86b-vdW", "optB88-vdW", "PBE+D3", "rev-vdW-DF2", "revPBE+D3", "rVV10", "vdW-DF-cx", "vdW-DF2", "vdW-DF3-opt2", "r²SCAN", "r²SCAN+D3", "r²SCAN+D4", "r²SCAN+rVV10"], "note": "The ground state's runs didn't search the filling of the open d or f shell, so a state of lower energy, perhaps with a gap, may have been missed."}], "caution": "Some of these results are doubtful; see the notes after them.", "calculated": {"GGAs": [{"method": "AM05", "program": "VASP 6.6.1", "qualified_as": {"magnetic order": "its energy against the other sort of order wasn't established"}, "values": {"magnetic order": "ferrimagnetic", "net spin moment": 5.0, "spin moment of Mn": 2.83, "spin moment of Fe": 3.51}}, {"method": "BLYP", "program": "our DFT code", "values": {"magnetic order": "ferrimagnetic", "net spin moment": 5.0, "spin moment of Mn": 3.09, "spin moment of Fe": 3.6}, "vCPU_hours": 12, "longest_run": "Our DFT code, BLYP relaxation (28 atoms, 150 k-points, spin-polarised, 6 steps): 25 min on 16 vCPUs (Intel Xeon)"}, {"method": "PBE", "program": "VASP 6.6.1", "values": {"magnetic order": "ferrimagnetic", "net spin moment": 5.0, "spin moment of Mn": 3.08, "spin moment of Fe": 3.61}}, {"method": "PBE", "program": "our DFT code", "values": {"magnetic order": "ferrimagnetic", "net spin moment": 5.0, "spin moment of Mn": 3.08, "spin moment of Fe": 3.61}, "vCPU_hours": 19, "longest_run": "Our DFT code, PBE relaxation (28 atoms, 150 k-points, spin-polarised, 11 steps): 46 min on 16 vCPUs (Intel Xeon)"}, {"method": "PBEsol", "program": "our DFT code", "values": {"magnetic order": "ferrimagnetic", "net spin moment": 5.0, "spin moment of Mn": 2.82, "spin moment of Fe": 3.5}, "vCPU_hours": 2.1, "longest_run": "Our DFT code, PBEsol relaxation (14 atoms, 7×7×7 k-mesh, spin-polarised, 7 steps): 3.0 min on 4 vCPUs (Intel Xeon)"}, {"method": "PBEsol", "program": "VASP 6.6.1", "values": {"magnetic order": "ferrimagnetic", "net spin moment": 5.0, "spin moment of Mn": 2.83, "spin moment of Fe": 3.51}}, {"method": "revPBE", "program": "our DFT code", "values": {"magnetic order": "ferrimagnetic", "net spin moment": 5.0, "spin moment of Mn": 3.26, "spin moment of Fe": 3.67}, "vCPU_hours": 1.1, "longest_run": "Our DFT code, revPBE relaxation (14 atoms, 6×6×6 k-mesh, spin-polarised, 11 steps): 1.9 min on 4 vCPUs (Intel Xeon)"}, {"method": "RPBE", "program": "our DFT code", "values": {"magnetic order": "ferrimagnetic", "net spin moment": 5.0, "spin moment of Mn": 3.31, "spin moment of Fe": 3.69}, "vCPU_hours": 1.1, "longest_run": "Our DFT code, RPBE single point (28 atoms, 64 k-points, spin-polarised, light settings): 1.7 min on 16 vCPUs (Intel Xeon)"}], "GGAs with dispersion forces": [{"method": "BEEF-vdW", "program": "VASP 6.6.1", "values": {"magnetic order": "ferrimagnetic", "net spin moment": 5.0, "spin moment of Mn": 3.4, "spin moment of Fe": 3.71}}, {"method": "optB86b-vdW", "program": "VASP 6.6.1", "values": {"magnetic order": "ferrimagnetic", "net spin moment": 5.0, "spin moment of Mn": 2.99, "spin moment of Fe": 3.57}}, {"method": "optB88-vdW", "program": "VASP 6.6.1", "values": {"magnetic order": "ferrimagnetic", "net spin moment": 5.0, "spin moment of Mn": 3.03, "spin moment of Fe": 3.58}}, {"method": "PBE+D3", "program": "our DFT code", "caution": "Some of these results are doubtful; see the notes after them.", "values": {"magnetic order": "ferrimagnetic", "net spin moment": 5.0, "spin moment of Mn": 3.0, "spin moment of Fe": 3.58}, "vCPU_hours": 5.8, "longest_run": "Our DFT code, PBE+D3 single point (28 atoms, 64 k-points, spin-polarised, light settings): 7.3 min on 16 vCPUs (Intel Xeon)"}, {"method": "rev-vdW-DF2", "program": "VASP 6.6.1", "values": {"magnetic order": "ferrimagnetic", "net spin moment": 5.0, "spin moment of Mn": 2.98, "spin moment of Fe": 3.56}}, {"method": "revPBE+D3", "program": "our DFT code", "qualified_as": {"magnetic order": "its energy against the other sort of order wasn't established"}, "caution": "Some of these results are doubtful; see the notes after them.", "values": {"magnetic order": "ferrimagnetic", "net spin moment": 5.0, "spin moment of Mn": 3.11, "spin moment of Fe": 3.62}, "vCPU_hours": 1.7, "longest_run": "Our DFT code, revPBE+D3 relaxation (14 atoms, 6×6×6 k-mesh, spin-polarised, 9 steps): 3.5 min on 4 vCPUs (Intel Xeon)"}, {"method": "rVV10", "program": "VASP 6.6.1", "values": {"magnetic order": "ferrimagnetic", "net spin moment": 5.0, "spin moment of Mn": 2.96, "spin moment of Fe": 3.56}}, {"method": "vdW-DF-cx", "program": "VASP 6.6.1", "values": {"magnetic order": "ferrimagnetic", "net spin moment": 5.0, "spin moment of Mn": 2.98, "spin moment of Fe": 3.56}}, {"method": "vdW-DF2", "program": "VASP 6.6.1", "qualified_as": {"magnetic order": "its energy against the other sort of order wasn't established"}, "values": {"magnetic order": "ferrimagnetic", "net spin moment": 5.0, "spin moment of Mn": 3.13, "spin moment of Fe": 3.61}}, {"method": "vdW-DF3-opt2", "program": "VASP 6.6.1", "values": {"magnetic order": "ferrimagnetic", "net spin moment": 5.0, "spin moment of Mn": 2.93, "spin moment of Fe": 3.54}}], "meta-GGAs": [{"method": "LAK", "program": "VASP 6.6.1", "values": {"magnetic order": "ferrimagnetic", "net spin moment": 5.0, "spin moment of Mn": 3.85, "spin moment of Fe": 3.95}}, {"method": "r²SCAN", "program": "our DFT code", "values": {"magnetic order": "ferrimagnetic", "net spin moment": 5.0, "spin moment of Mn": 3.68, "spin moment of Fe": 3.86}, "vCPU_hours": 1.9, "longest_run": "Our DFT code, r²SCAN single point (28 atoms, 64 k-points, spin-polarised, light settings): 77 s on 16 vCPUs (Intel Xeon)"}, {"method": "r²SCAN", "program": "VASP 6.6.1", "values": {"magnetic order": "ferrimagnetic", "net spin moment": 5.0, "spin moment of Mn": 3.69, "spin moment of Fe": 3.87}}, {"method": "r²SCAN", "program": "ABINIT 10.8.3", "values": {"magnetic order": "ferrimagnetic", "net spin moment": 5.0, "spin moment of Mn": 3.68, "spin moment of Fe": 3.86}}, {"method": "r²SCAN+D3", "program": "our DFT code", "caution": "Some of these results are doubtful; see the notes after them.", "values": {"magnetic order": "ferrimagnetic", "net spin moment": 5.0, "spin moment of Mn": 3.66, "spin moment of Fe": 3.86}, "vCPU_hours": 1.4, "longest_run": "Our DFT code, r²SCAN+D3 relaxation (14 atoms, 5×5×5 k-mesh, spin-polarised, 6 steps): 67 s on 16 vCPUs (Intel Xeon)"}, {"method": "r²SCAN+D4", "program": "our DFT code", "values": {"magnetic order": "ferrimagnetic", "net spin moment": 5.0, "spin moment of Mn": 3.67, "spin moment of Fe": 3.86}, "vCPU_hours": 2.8, "longest_run": "Our DFT code, r²SCAN+D4 relaxation (14 atoms, 5×5×5 k-mesh, spin-polarised, 10 steps): 4.0 min on 16 vCPUs (Intel Xeon)"}, {"method": "r²SCAN+rVV10", "program": "our DFT code", "values": {"magnetic order": "ferrimagnetic", "net spin moment": 5.0, "spin moment of Mn": 3.65, "spin moment of Fe": 3.85}, "vCPU_hours": 1.5, "longest_run": "Our DFT code, r²SCAN+rVV10 relaxation (14 atoms, 5×5×5 k-mesh, spin-polarised, 6 steps): 67 s on 16 vCPUs (Intel Xeon)"}], "functionals with a Hubbard U": [{"method": "PBE+U", "program": "our DFT code", "values": {"magnetic order": "ferrimagnetic", "net spin moment": 5.0, "spin moment of Mn": 3.97, "spin moment of Fe": 3.92}, "vCPU_hours": 0.9, "longest_run": "Our DFT code, PBE+U search for the lowest filling of the orbitals (14 atoms, 16 k-points, spin-polarised, light settings): 3.3 min on 4 vCPUs (AMD EPYC)"}, {"method": "r²SCAN+U", "program": "our DFT code", "values": {"magnetic order": "ferrimagnetic", "net spin moment": 5.0, "spin moment of Mn": 3.93, "spin moment of Fe": 3.99}, "vCPU_hours": 0.69, "longest_run": "Our DFT code, r²SCAN+U single point (28 atoms, 32 k-points, spin-polarised, light settings): 59 s on 16 vCPUs (Intel Xeon)"}, {"method": "PBEsol with its own U and V", "program": "our DFT code", "structure_from": "r²SCAN+U", "calculation": "linear response for U and V", "magnetic_order_of_its_ground_state": "ferrimagnetic", "values": {"spin moment of Fe": 3.99}, "vCPU_hours": 0.32, "longest_run": "Our DFT code, PBEsol+U+V self-consistent Hubbard parameters by DFPT with ground states and bands (14 atoms, 2×2×2 k-mesh, 4-point q-mesh, spin-polarised): 73 s on 16 vCPUs (Intel Xeon)"}, {"method": "r²SCAN with its own U and V", "program": "our DFT code", "structure_from": "r²SCAN+U", "calculation": "linear response for U and V in r²SCAN", "magnetic_order_of_its_ground_state": "ferrimagnetic", "values": {"spin moment of Fe": 4.06}, "vCPU_hours": 9.8, "longest_run": "Our DFT code, r²SCAN+U+V self-consistent Hubbard parameters by finite-difference linear response in the cell and a supercell, with ground states and bands (112 atoms, 1 k-point, spin-polarised): 9.8 min on 60 vCPUs (AMD EPYC)"}], "hybrid functionals": [{"method": "B3LYP", "program": "our DFT code", "values": {"magnetic order": "ferrimagnetic", "net spin moment": 5.0, "spin moment of Mn": 3.92, "spin moment of Fe": 3.97}, "vCPU_hours": 13, "longest_run": "Our DFT code, B3LYP relaxation (14 atoms, 4×4×4 k-mesh, spin-polarised, 4 steps): 6.6 min on 16 vCPUs (Intel Xeon)"}, {"method": "HSE06", "program": "our DFT code", "values": {"magnetic order": "ferrimagnetic", "net spin moment": 5.0, "spin moment of Mn": 3.96, "spin moment of Fe": 4.03}, "vCPU_hours": 13, "longest_run": "Our DFT code, HSE06 relaxation (14 atoms, 4×4×4 k-mesh, spin-polarised, 4 steps): 12 min on 16 vCPUs (Intel Xeon)"}, {"method": "HSE06+D3", "program": "our DFT code", "caution": "Some of these results are doubtful; see the notes after them.", "values": {"magnetic order": "ferrimagnetic", "net spin moment": 5.0, "spin moment of Mn": 3.93, "spin moment of Fe": 4.02}, "vCPU_hours": 12, "longest_run": "Our DFT code, HSE06+D3 relaxation (14 atoms, 4×4×4 k-mesh, spin-polarised, 5 steps): 7.2 min on 16 vCPUs (Intel Xeon)"}, {"method": "HSEsol", "program": "our DFT code", "values": {"magnetic order": "ferrimagnetic", "net spin moment": 5.0, "spin moment of Mn": 3.9, "spin moment of Fe": 4.0}, "vCPU_hours": 9.6, "longest_run": "Our DFT code, HSEsol relaxation (14 atoms, 4×4×4 k-mesh, spin-polarised, 4 steps): 3.7 min on 16 vCPUs (Intel Xeon)"}, {"method": "PBE0", "program": "our DFT code", "values": {"magnetic order": "ferrimagnetic", "net spin moment": 5.0, "spin moment of Mn": 3.96, "spin moment of Fe": 4.03}, "vCPU_hours": 13, "longest_run": "Our DFT code, PBE0 relaxation (14 atoms, 4×4×4 k-mesh, spin-polarised, 5 steps): 6.4 min on 16 vCPUs (Intel Xeon)"}, {"method": "r²SCAN0", "program": "our DFT code", "values": {"magnetic order": "ferrimagnetic", "net spin moment": 5.0, "spin moment of Mn": 4.03, "spin moment of Fe": 4.1}, "vCPU_hours": 12, "longest_run": "Our DFT code, r²SCAN0 relaxation (14 atoms, 4×4×4 k-mesh, spin-polarised, 4 steps): 7.0 min on 16 vCPUs (Intel Xeon)"}, {"method": "r²SCANh", "program": "our DFT code", "values": {"magnetic order": "ferrimagnetic", "net spin moment": 5.0, "spin moment of Mn": 3.89, "spin moment of Fe": 3.98}, "vCPU_hours": 11, "longest_run": "Our DFT code, r²SCANh relaxation (14 atoms, 4×4×4 k-mesh, spin-polarised, 4 steps): 4.8 min on 16 vCPUs (Intel Xeon)"}]}, "without_a_value": [{"methods": ["SCAN in VASP"], "why": "Our set-up doesn't run it."}, {"methods": ["r²SCAN-L in VASP"], "why": "Our set-up doesn't run it."}, {"methods": ["OFR2 in VASP"], "why": "Our set-up doesn't run it."}], "notes_on_the_results": {"notes_on_several_methods": [{"methods": ["PBE+D3", "revPBE+D3", "r²SCAN+D3", "HSE06+D3"], "note": "D3's coefficients change steeply with this crystal's size, which may have given it a false cell, energy, modulus or magnetic order."}]}}